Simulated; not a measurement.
{"formula": "Eu2Au2Sn5", "space_group": "P2_1/m", "property": "magnetic ground state among collinear orders", "method": {"name": "r²SCAN", "program": "dft", "known_error": "On compounds whose moments are Eu's in our tests, it told rightly whether a magnet has a net moment or is an antiferromagnet in 40 of 65, gave a net moment to 25 of the 51 antiferromagnets, and gave moments to all 6 that have no magnetic order. Its competing phases and elements may have used any of our builds. Put on one zero, their energies agreed within 0.13 meV per atom in nine of ten, but about one magnetic run in fifty ended in another state."}, "notes": ["The moments are spins alone, and a site's is that within a sphere whose radius is about 0.4 of its atom's shortest bond.", "A label such as Eu1 counts that element's sites, in the structure's order.", "The values with spin–orbit coupling rest on a further run, with no atom moved and the spins started along c. All the others leave it out.", "So a metal's formation energy can be about 0.1 eV too high for each Sn atom, as our fit to measured intermetallics also finds, with a wide scatter. That changes its energy above the hull only where elemental Sn is a competing phase.", "r²SCAN can choose the wrong magnetic order in a metal."], "caution": "Some of these results are doubtful; see the notes after them.", "values": {"magnetic_order": "antiferromagnetic", "kind_of_order_is_decided_in_this_method": false, "net_moment_μB_per_formula_unit": 0.0, "site_moments_μB": {"Eu1": [6.86, -6.86], "Eu2": [6.83, -6.83]}, "with_spin_orbit": {"sizes_of_spin_moments_μB": {"Eu": 6.8}}, "without_it_on_the_same_k_points": {"sizes_of_spin_moments_μB": {"Eu": 6.84}}, "list_of_orders": [{"order": "the ground state's order (spins opposed in all of the Eu1–Eu2 pairs at 4.39 Å, all of the Eu1–Eu1 pairs at 4.60 Å, none of the Eu1–Eu2 pairs at 5.11 Å and half of the Eu1–Eu1 pairs at 6.01 Å)", "energy_meV_per_magnetic_atom": -8.7}, {"order": "spins opposed in all of the Eu1–Eu2 pairs at 4.39 Å, none of the Eu1–Eu1 pairs at 4.60 Å, all of the Eu1–Eu2 pairs at 5.11 Å and half of the Eu1–Eu1 pairs at 6.01 Å", "energy_meV_per_magnetic_atom": -7.8}, {"order": "spins opposed in none of the Eu1–Eu2 pairs at 4.39 Å, none of the Eu1–Eu1 pairs at 4.60 Å, all of the Eu1–Eu2 pairs at 5.11 Å and all of the Eu1–Eu1 pairs at 6.01 Å", "energy_meV_per_magnetic_atom": -7.0}, {"order": "parallel spins", "energy_meV_per_magnetic_atom": 0}]}, "structure": {"cell": {"a": 9.506, "b": 4.602, "c": 10.451, "beta": 91.64}, "sites": [["Eu", "2e", 0.0988, 0.25, 0.2522], ["Eu", "2e", 0.6369, 0.25, 0.2539], ["Au", "2e", 0.1498, 0.25, 0.8745], ["Au", "2e", 0.8229, 0.25, 0.5274], ["Sn", "2e", 0.1068, 0.25, 0.6155], ["Sn", "2e", 0.3825, 0.25, 0.4846], ["Sn", "2e", 0.3969, 0.25, 0.0205], ["Sn", "2e", 0.6315, 0.25, 0.74], ["Sn", "2e", 0.8681, 0.25, 0.9767]], "relaxed_in": "r²SCAN", "starting_structure": "a measured one from the Crystallography Open Database"}, "measured": ["The measured magnetic order is antiferromagnetic, by magnetic measurements, at low temperature (Kußmann and Rodewald, Zeitschrift für Naturforschung, 1999).", "A real order can be non-collinear, or repeat over a longer distance than any of the few arrangements that are calculated."], "ground_state": {"method": "r²SCAN", "program": "dft", "energy_above_hull_meV_per_atom": 22}, "notes_on_the_results": {"notes": ["By their coarse meshes of k-points, the list's energies can be several meV off.", "The magnetic order is undecided, since the lowest states are too close to rank with confidence. One of them has a net moment of 6.9 μB per formula unit, and the values are for another. Spins are opposed in all of the Eu1–Eu2 pairs at 4.39 Å and in all of the Eu1–Eu1 pairs at 4.60 Å.", "This is the lowest state found from 22 collinear starts. The list's distances and energies, per Eu, are from rougher runs with fewer k-points, on the structure relaxed from parallel spins. With the full k-points, and relaxed only where that promised a gain, this state lies 8.4 meV per Eu below parallel spins. Relaxing this order promised next to no gain, so its structure is the one to which the parallel start relaxed. The list leaves out further states, from −6.9 up.", "Spin–orbit coupling takes the ground state's density of states at the Fermi level from 0.45 to 0.55 per eV per atom."]}}